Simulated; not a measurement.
{"formula": "CaNi2Zn4", "space_group": "I4/mmm", "property": "electric field gradients and quadrupole couplings", "method": {"name": "r²SCAN", "program": "our DFT code", "known_error": "In our tests on 74 crystals, 83 quadrupole couplings of various elements lay typically 10% from the measured ones, and within 25% four times in five, though small ones can be far off."}, "notes": ["The gradients are for atoms at rest. Vzz is the tensor's principal value of largest size. A coupling is the size of eQVzz/h, for the isotope's tabulated quadrupole moment Q (Stone, IAEA, INDC(NDS)-0833, 2021).", "The gradient at Ni is less sure than the known error says. In our repeats of gradients over 0.3 × 10²¹ V/m² that passed our other checks, our DFT code's and VASP's sizes differed by over a quarter at 17 of 48 sites of Ni and 12 of 44 of Ir, against 4% of all others."], "caution": "Some of these results are doubtful; see the notes after them.", "values": {"sites": {"Ca": {"Vzz_1e21_V_per_m2": 0.31, "asymmetry": 0.0, "isotope": "43Ca", "quadrupole_coupling_size_MHz": 0.304, "highest_NQR_line_MHz": 0.065}, "Ni": {"Vzz_1e21_V_per_m2": -3.43, "asymmetry": 0.0, "isotope": "61Ni", "quadrupole_coupling_size_MHz": 13.4, "highest_NQR_line_MHz": 6.72}, "Zn": {"Vzz_1e21_V_per_m2": -4.82, "asymmetry": 0.8, "Vzz_axis": "at right angles to c", "isotope": "67Zn", "quadrupole_coupling_size_MHz": 14.2, "highest_NQR_line_MHz": 3.88}}}, "structure": {"cell": {"a": 6.372, "c": 4.997}, "sites": [["Ca", "2a", 0, 0, 0], ["Ni", "4d", 0, 0.5, 0.25], ["Zn", "8h", 0.3054, 0.3054, 0]], "relaxed_in": "r²SCAN", "starting_structure": "a calculated one from the Alexandria database"}, "ground_state": {"method": "r²SCAN", "program": "our DFT code", "energy_above_hull_meV_per_atom": 94, "magnetic_order": "none"}, "notes_on_the_results": {"notes": ["At Ca and Ni, a coarser mesh of k-points may change the gradient by up to a quarter, or by 0.04 × 10²¹ V/m² where it is small."]}, "run_times": {"this_property": ["Our DFT code, r²SCAN single point with electric field gradients (7 atoms, 4,000 k-points): 17 s on 16 vCPUs (Intel Xeon).", "Our DFT code, r²SCAN single point with electric field gradients (7 atoms, 13×13×13 k-mesh): 59 s on 4 vCPUs (AMD EPYC).", "Together these used 8.5 vCPU-minutes."]}}